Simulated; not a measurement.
{"fragment": "SiH3SiHSiH3", "formula": "Si3H7", "covered_by": "Si*, 18 in the cell, or 16.1 a nm²", "face": "CoSi₂(111)", "about": "Part of a network of reactions for the thermal atomic layer deposition of CoSi2 on itself. The slab was cut from the crystal at rev-vdW-DF2's lattice (a = 5.349 Å), and is 10.7 Å thick, with its lowest 50% of atoms held and Si outermost. In rev-vdW-DF2 it had the lowest surface energy of 18 endings of 9 low-index faces that aren't polar, each in its smallest cell, at chemical potentials midway between those of the film's equilibria with its two neighbouring solids. In rev-vdW-DF2's tests of this slab with Cl, CO and an adatom, a finer k-mesh than the energies' moved an energy of adsorption by up to 0.02 eV (1.6%), a wider cell (where the site was the same) by 0.01 eV (1.2%), and more held layers by 0.09 eV (7.5%), where the percentages are of those energies' mean size.", "method": "Plane-wave PAW DFT in our DFT code. rev-vdW-DF2 made the structures and vibrations, from starts that learned potentials proposed, and r²SCAN+rVV10, optB88-vdW and RPBE are single points on those structures. optB88-vdW is close kin to rev-vdW-DF2, so their agreement shows little. RPBE has no dispersion, so it binds large fragments too weakly, to the slab and to each other. A star marks what is adsorbed. Energies are electronic, with no zero-point energy unless they say so. PET-MAD ran with D3 dispersion. The slab is Co36Si72, with its lowest 54 atoms held, in a cell of 1.12 nm² by 30 Å, with a dipole correction. Its k-mesh is 2×2 shifted for structures and 3×3 shifted for energies, which are extrapolated from a Gaussian smearing of 0.2 eV. Each energy had a search for lower electronic states. rev-vdW-DF2's also tested for a magnet, and the other methods have spin only where it found one. In a bond or a structure the slab's atoms are marked (s) and the layer's (l), and z is from the slab's highest atom under the layer alone. Atoms count as bonded within 1.22 times the sum of their covalent radii plus 0.1 Å, and hollows of different stacking aren't told apart. Wavenumbers are with the slab held still, so by the reduced mass the stretch of a bond to one of its atoms is too low, by up to about half where that atom is much the lighter. The layer is held still too, so the stretch of a heavy atom's bond to one of its light atoms can be several times too low. The layer serves as the surface. Its atoms stay near their places in the lowest arrangement found in which all touch the slab, and none of the slab's moves by over about 1.8 Å. Each energy is taken against that layer alone. Whatever the equation names is added to the whole layer. Whether such a layer would form, or last at a process's temperature, isn't tested here.", "the_layer_alone_in_rev-vdW-DF2": {"copies_by_their_bonds": {"Si to 1 Si": 9, "Si to 1 Co and 3 Si": 9}, "contacts_of_bonding_length_between_copies": {"Si–Si": 27}}, "known_errors": ["Against 9 binding energies of H, O and small molecules on Ru, Rh and Ir, derived from measurements, the mean absolute error was 0.33 eV (29% of the mean size) in rev-vdW-DF2, 0.49 (43%) in r²SCAN+rVV10, 0.33 (29%) in optB88-vdW and 0.29 (25%) in RPBE. In rev-vdW-DF2, all of them were too strong. RPBE's error is mostly that of NH₃ and two alkanes, which it binds too weakly or not at all. In rev-vdW-DF2, 7 differences between them of over 0.2 eV (0.61 on average) were 25% off, and 100% had the right sign. So rev-vdW-DF2 missed our pass mark (0.2 eV and 25%, with differences under 50% off and 85% right in sign). Trends between faces are barely tested. No measured case had a halogen, a precursor or a large ligand, or was on Mo or a compound.", "That check is of clean faces. Among spectators only two values were checked, water's binding among O on Ru and CO's barrier to burning among O on Rh (with 0.44 of a layer, against the measured 0.5), and the mean absolute error was 0.18 eV (20% of the mean size) in rev-vdW-DF2, 0.33 (37%) in r²SCAN+rVV10, 0.18 (21%) in optB88-vdW and 0.27 (30%) in RPBE. These are too few for a pass.", "A lower arrangement may exist. A fragment that is no step's reactant has seldom had such a start.", "Of 161 random states and tops on covered faces, a search twice as long from another seed found one lower by over 0.1 eV for 29 (18%), by 1.12 eV at most, and only a higher one for 25. It found one for 1 of the 2 that had none.", "In 14 random cases with no spin in the narrower cells, VASP's r²SCAN+rVV10 gave the saddles' heights over their two ends within 0.008 eV of this program's on average (1.0% of their mean size), and 0.04 eV at worst."], "search": "The learned potential PET-MAD relaxed 112 starts, and then 64 changes to the lowest. Another learned potential relaxed the lowest again, with more starts. DFT relaxed 3 of the proposed structures.", "reaction": "3 SiH4(g) → SiH3SiHSiH3* + 2.5 H2(g)", "its_energy_eV": {"covered": {"rev-vdW-DF2": -0.92, "r²SCAN+rVV10": -0.98, "optB88-vdW": -0.95, "RPBE": -0.09, "range": "0.89 eV, 121% of their mean size (0.06 eV without RPBE)", "signs": "agree"}, "clean": {"rev-vdW-DF2": -1.52, "r²SCAN+rVV10": -1.9, "optB88-vdW": -1.25, "RPBE": -0.5}}, "rise_from_the_clean_face_eV": {"rev-vdW-DF2": 0.6, "r²SCAN+rVV10": 0.92, "optB88-vdW": 0.3, "RPBE": 0.41, "range": "0.62 eV, 111% of their mean size (0.62 eV without RPBE)", "signs": "agree"}, "in_rev-vdW-DF2": {"bonded": "Si to 1 Si", "bonded_on_the_clean_face": "Si to 1 Co and 1 Si (×2); H to 1 Co and 1 Si", "bonds_to_the_slab_Å": {"Si5–Si(l)": [2.36]}, "own_bonds_Å": {"Si1–H2": 1.49, "Si1–H3": 1.49, "Si1–H4": 1.5, "Si1–Si5": 2.35, "Si5–H6": 1.5, "Si5–Si7": 2.35, "Si7–H8": 1.5, "Si7–H9": 1.49, "Si7–H10": 1.49}, "bader_charge_e": 0.11, "bader_charges_e": {"Si1": 1.99, "Si5": 0.63, "Si7": 1.99}, "work_function_eV": {"the_layer_alone": 5.13, "with_it": 4.85}, "wavenumbers_cm-1": "31 40 44 94 95 109 168 178 236 393 403 416 481 483 534 634 662 816 841 888 897 907 909 2089 2127 2132 2146 2150 2157 2157", "structure_Å": "Si1 0.00 0.00 5.95; H2 -0.79 1.16 5.44; H3 -0.76 -1.27 5.73; H4 0.23 0.18 7.42; Si5 2.12 -0.14 4.94; H6 2.87 1.13 5.22; Si7 3.28 -1.93 5.93; H8 3.27 -1.69 7.41; H9 4.69 -2.02 5.46; H10 2.57 -3.22 5.66; Si(l) 2.03 -0.28 2.58"}, "doubts": ["Some of these results are doubtful; see the notes after them."], "notes_on_the_results": {"doubts": ["SiH3SiHSiH3* on the clean face is 0.40 eV higher in rev-vdW-DF2 in the lowest pose found with no bond past the usual limit.", "In rev-vdW-DF2 1 of 6 starts of SiH3SiHSiH3* on the clean face didn't stay as they were. The lowest of those became SiH3SiHSiH2* + H*, 0.01 eV below the given state, which may be short-lived."]}, "run_times": ["a search for a fragment's layers with the learned potential PET-MAD (134 atoms): 4,875 s on 16 vCPUs (AMD EPYC).", "anneals by molecular dynamics, and relaxations with a learned potential, and not DFT (126 atoms): 145 s on one shared H100.", "relaxations with a learned potential, and not DFT, 2 runs (126 to 136 atoms): 2 to 16 s each on one shared H100.", "rev-vdW-DF2 relaxation of a slab in our DFT code, 6 runs (126 to 136 atoms): 55 to 221 s each on 16 vCPUs (AMD EPYC, Intel Xeon).", "rev-vdW-DF2 single point on a slab in our DFT code, with a search for lower electronic states, 4 runs (126 to 136 atoms): 33 to 510 s each on 16 vCPUs (AMD EPYC, Intel Xeon).", "a search for a fragment's poses with the learned potential PET-MAD (136 atoms): 691 s on 16 vCPUs (Intel Xeon).", "r²SCAN+rVV10 single point on a slab in our DFT code, with a search for lower electronic states, 2 runs (126 to 136 atoms): 220 to 550 s each on 16 vCPUs (AMD EPYC, Intel Xeon).", "optB88-vdW single point on a slab in our DFT code, with a search for lower electronic states, 2 runs (126 to 136 atoms): 64 to 79 s each on 16 vCPUs (AMD EPYC, Intel Xeon).", "RPBE single point on a slab in our DFT code, with a search for lower electronic states, 2 runs (126 to 136 atoms): 60 s each on 16 vCPUs (AMD EPYC).", "rev-vdW-DF2 force constants of an adsorbate by finite differences in our DFT code, 2 runs (136 atoms): 453 to 980 s each on 16 vCPUs (AMD EPYC, Intel Xeon)."]}